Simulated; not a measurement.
{"formula": "La4Rh", "space_group": "I4_1/amd", "property": "electric field gradients and quadrupole couplings", "method": {"name": "r²SCAN", "program": "dft", "known_error": "In our tests on 74 crystals, none a known magnet or with a U, 83 quadrupole couplings lay typically 10% from the measured ones, but small ones can be far off, and in four salts with nearly degenerate d orbitals Fe's Mössbauer splittings were mostly 1.6 to 3 times too large."}, "notes": ["The gradients are for atoms at rest. Vzz is the tensor's principal value of largest size. A coupling is the size of eQVzz/h, for the isotope's tabulated quadrupole moment Q (Stone, IAEA, INDC(NDS)-0833, 2021).", "The gradients are those of the magnetic state, whose order, uneven filling of the orbitals or slight distortion can give a site a gradient or an asymmetry that the structure's symmetry forbids. Where it makes a site's atoms differ, the largest is given. An NQR line leaves out the hyperfine field of that order, which would split it."], "caution": "Some of these results are doubtful; see the notes after them.", "structure": {"origin_choice": 2, "cell": {"a": 8.901, "c": 8.823}, "sites": [["La", "16h", 0, 0.046, 0.2096], ["Rh", "4a", 0, 0.75, 0.125]], "relaxed_in": "r²SCAN", "starting_structure": "a calculated one, made by putting other elements into a structure from the Materials Project or the Crystallography Open Database and relaxing it with the learned potential PET-OMat"}, "values": {"sites": {"La": {"Vzz_1e21_V_per_m2": 7.58, "asymmetry": 0.45, "Vzz_axis": "towards a neighbouring Rh", "isotope": "139La", "quadrupole_coupling_size_MHz": 37.8, "highest_NQR_line_MHz": 7.92}, "Rh": {"Vzz_1e21_V_per_m2": -23.8, "asymmetry": 0.0}}}, "ground_state": {"method": "r²SCAN", "program": "dft", "energy_above_hull_meV_per_atom": 0, "magnetic_order": "ferromagnetic", "kind_of_order_is_decided_in_this_method": false}, "notes_on_the_results": {"notes": ["At Rh, a coarser mesh of k-points may change the gradient by up to a quarter, or by 0.04 × 10²¹ V/m² where it is small.", "The remaining notes are on the crystal's structure and ground state.", "The magnetic order is undecided, since a rougher run with opposed spins, which are slight within the atomic spheres, ended near or below parallel spins and wasn't followed up. DFT often gives a metal weak moments that the real one lacks, so this one's may not be real."]}, "run_times": {"this_property": ["r²SCAN single point with electric field gradients, 2 runs (10 atoms, spin-polarised): 38 s (500 k-points) and 58 s (1,215 k-points) on 16 vCPUs (AMD EPYC)."]}}